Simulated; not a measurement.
{"formula": "Ba2CuAl", "space_group": "R3m", "property": "one free layer's structure and bands, and the energy to peel it off the crystal", "method": {"name": "r²SCAN+rVV10", "program": "dft", "known_error": "In our tests its exfoliation energies lay within the wide scatter of measurements for three crystals and 35% under the one measurement for a fourth, and of gapless layers only graphene has been compared, whose work function it put 0.3 eV too low."}, "notes": ["Energies are for each Å² that the layer has in the crystal.", "The layer's values leave out spin–orbit coupling.", "The layer was relaxed with about 14 Å of vacuum between its images, keeping its symmetry, and wasn't tested for distortions or unstable vibrations. Its cell is converged to about 0.3% by its stress, with any steps made between relaxations in fixed cells.", "The space group and the ground state are the bulk crystal's, as are the sizes of the errors in the later notes, though their warnings about the method hold for the layer too."], "caution": "Some of these results are doubtful; see the notes after them.", "structure": {"free_layer": {"layer_group_in_its_standard_setting": "p-6m2", "cell": {"a": 4.602, "b": 4.602, "gamma": 120.0}, "columns": ["element", "x", "y", "height_Å"], "atoms": [["Ba", 0.0, 0.0, -2.074], ["Ba", 0.0, 0.0, 2.074], ["Cu", 0.3333, 0.6667, 0.0], ["Al", 0.6667, 0.3333, 0.0]], "relaxed_in": "r²SCAN+rVV10"}, "bulk_crystal": {"cell": {"a": 4.501, "c": 26.277}, "sites": [["Ba", "3a", 0, 0, 0], ["Ba", "3a", 0, 0, 0.1683], ["Cu", "3a", 0, 0, 0.4175], ["Al", "3a", 0, 0, 0.751]], "relaxed_in": "r²SCAN+rVV10", "starting_structure": "a calculated one from the Alexandria database"}}, "values": {"exfoliation_energy_meV_per_Å2": 29.1, "exfoliation_energy_meV_per_atom": 128, "layer_band_gap_eV": 0.0, "layer_states_at_fermi_level_per_eV_per_atom": 0.22, "layer_band_overlap_eV": 0.21, "layer_work_function_eV": 2.38, "layer_magnetic_order": null, "layer_thickness_between_outermost_nuclei_Å": 4.15, "layer_strain_when_freed_percent": 2.2, "layer_spacing_in_the_crystal_Å": 8.76, "shortest_contact_between_layers_Å": 5.05}, "ground_state": {"method": "r²SCAN+rVV10", "program": "dft", "energy_above_hull_meV_per_atom": 77, "magnetic_order": "ferromagnetic", "kind_of_order_is_decided_in_this_method": false}, "notes_on_the_results": {"notes": ["Those differ slightly, which adds to the error of any difference between the runs, and can by itself fail a check.", "The layer's bands overlap only slightly, and the method makes gaps too narrow, so the real layer may have one.", "The crystal's moments died in the free layer, and its values are without them. But its runs passed through a lower state on the way, so it may well be magnetic, and no order is given.", "The shortest contact between the crystal's layers is Ba–Ba, which may be partly a chemical bond, unlike those in the van der Waals crystals of our tests.", "The remaining notes are on the crystal's structure and ground state.", "The magnetic order is undecided, since no order with opposed spins was tried. DFT often gives a metal weak moments that the real one lacks, so this one's may not be real."]}, "run_times": {"this_property": ["r²SCAN+rVV10 single point, 2 runs (4 atoms, 1,152 k-points, spin-polarised): 41 to 85 s each on 16 vCPUs (AMD EPYC).", "r²SCAN+rVV10 single point, 5 runs (4 atoms, 144 k-points, cell with vacuum): from 24 s to 2.5 min (spin-polarised) on 4 vCPUs (AMD EPYC), summing to 8.2 min.", "r²SCAN+rVV10 relaxation in a fixed cell, 4 runs (4 atoms, 144 k-points, cell with vacuum): from 45 s (3 steps) to 69 s (4 steps) on 4 vCPUs (AMD EPYC), summing to 3.9 min.", "r²SCAN+rVV10 single point with band energies, 3 runs (4 atoms, 144 k-points, cell with vacuum): from 39 s (bands at 64 k-points) to 43 s (bands at 78 k-points) on 4 vCPUs (AMD EPYC), summing to 2.0 min.", "r²SCAN+rVV10 single point with band energies (4 atoms, 144 k-points, bands at 218 k-points, cell with vacuum): 21 s on 16 vCPUs (AMD EPYC).", "Together these used 96 vCPU-minutes."]}}